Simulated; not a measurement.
{"formula": "HoN", "space_group": "Fm-3m", "property": "the band gap in LAK, TASK, mTASK or HLE17, semilocal stand-ins for a hybrid", "method": {"name": "a meta-GGA made for gaps, starting from the crystal as relaxed in r²SCAN", "program": "VASP 6.6.1", "settings": {"functional": "TASK"}, "run_in": "TASK", "in_general": "Each meta-GGA is self-consistent on the ground state's structure and magnetic order, without spin–orbit coupling. In our tests against measured gaps, mean errors for s–p semiconductors and wide-gap insulators were: TASK +0.1 and −0.5 eV, mTASK +0.4 and +0.5, LAK −0.2 and −2.4, HLE17 −0.3 and −1.7, and r²SCAN −0.6 and −2.5. All were low for oxides with empty d shells, and TASK averaged −0.7 in oxides and fluorides. VASP gives the levels, and our own scripts find the band edges. Any check in GPAW calls Libxc through a wrapper of our own for LAK and HLE17, and makes some of its PAW files afresh.", "caveats": ["Our PAW files hold the 4f electrons of Ho in the core, as those of a trivalent ion, so its 4f moments and levels are left out unless a method treats that shell by name."]}, "values": {"band_gap_in_TASK_in_eV": 1.02, "excess_of_the_least_direct_gap_over_the_band_gap_in_TASK_in_eV": 0.45}, "structure": {"cell": {"a": 4.85}, "sites": [["Ho", "4a", 0, 0, 0], ["N", "4b", 0.5, 0.5, 0.5]], "relaxed_in": "r²SCAN", "starting_structure": "a measured one from the Crystallography Open Database"}, "notes_on_the_results": {"notes": ["Band gap in TASK, by VASP, on the structure that r²SCAN gave: 1.02 eV, indirect, from Γ to X. The least direct gap is 1.47 eV, at X.", "Band gap in r²SCAN itself, by our DFT code in the ground state: 0.41 eV, indirect, from Γ to X."]}, "run_times": {"this_calculation": ["VASP, TASK ground state and band-edge search (2 atoms, 9×9×9 k-mesh): 22 s on 16 vCPUs (AMD EPYC)."]}}